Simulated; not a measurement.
{"property": "hyperfine couplings of a paramagnetic defect, as ESR and ENDOR would see them", "host": "α-Al₂O₃", "formula": "Al2O3", "defect": "La on a site of Al next to Y on a site of Al", "symbol": "La_Al–Y_Al", "charge": 1, "spin_S": "1/2", "method": "Every coupling is calculated by DFT, and not measured, in the plane-wave PAW program VASP 6.6.1 (a patched build), with the tensors as in Szász, Hornos, Marsman and Gali (Phys. Rev. B 88, 075202). Each is under its method's name: the screened hybrid HSE06; DD-PBE0, an unscreened hybrid with a share of 1/ε∞ = 0.322 of exact exchange (with ε∞ from r²SCAN in our DFT code); the meta-GGA r²SCAN; or the GGA PBEsol. With less exact exchange a trapped carrier tends to spread further. The cell has 190 sites, on r²SCAN's lattice from our DFT code, with the Γ point alone, a cutoff of 400 eV and the PAW files Al_GW, La_GW, O and Y_sv. The starting structure and the spin came from an earlier search over sites, shapes and spins, in r²SCAN and HSE06 in our DFT code. HSE06 relaxed it at that spin, aiming at forces under 0.05 eV/Å. Each method was then made self-consistent at that one structure and spin, from HSE06's orbitals. The contact term includes VASP's perturbative term for the core's polarisation at O, which VASP finds with a GGA's potential in every method. It leaves out the frozen core's polarisation at Al, La and Y. No quadrupole coupling is given for La, as the field gradient there depends too much on the PAW file or on spin–orbit coupling. The calculation is scalar-relativistic, with no spin–orbit coupling, and so has no g shift and no orbital term. It has no vibrations either. Nuclear spins, moments and abundances are from EasySpin's table, after Stone (IAEA INDC(NDS)-0658 and 0650).", "lab_check": "For nuclei other than transition-metal guests' own, the method passed its check against 73 measured couplings of 45 centres: HSE06's median error in a coupling's size was 7%, with 65 within 30%. DD-PBE0's was 7%, r²SCAN's 10% and PBEsol's 19%. HSE06's median error in 16 measured quadrupole couplings' sizes was 8%, and 58 of 71 centres had the point group of their source's model. Signs weren't checked, and many of the measured values were read from abstracts or from others' tables. Another 8 measured centres have no finished calculation.", "known_error": "In tests in HSE06 on a few centres, the largest coupling of the atom with the most spin changed by up to 7% in a cell twice as large (5 centres, in SiC, AlN, Si₃N₄ and HfO₂), by up to 3% with a higher cutoff and finer grids (9 centres), and by under 1% when relaxed further (10). In the first two of those tests, weaker couplings changed by up to 11% and 6%. All of those were at the Γ point. For five more centres in smaller cells of InGaZnO₄, In₂O₃ and ZnO, three of them at a mean-value point, the higher cutoff and finer grids changed none by over 4%. In narrower gaps the spin reaches further, and the errors are larger: for Se⁺ in Si, in PBEsol, 512 sites on a mesh changed the nearest Si's coupling by about 20%, and a weaker one by over a factor of two. Each PAW file was tested on a few small radicals or free ions, against all-electron X2C in PySCF in the same functional, with the coupling's operator by our own code. Each isotope below has VASP's error in a for the worst test with s-like spin, and for the worst with pure p or d spin, whose a comes from polarisation alone, where there was such a test. Those errors are percentages of the all-electron HSE06 value, and a positive one lies on the side away from zero. With p or d spin, much of r²SCAN's and PBEsol's difference from HSE06 in a is this error in the core's treatment, so b and the atoms' spins compare the functionals more fairly. The field gradients weren't tested in that way. Quadrupole couplings of B, Zn, Ga, Ge and In may be somewhat off. Searching 61 defects again, with three times the random moves, found a lower state at 7 of their 183 stable charges (4%).", "definitions": "Couplings are for H = S·A·I, with the state's whole spin S, and include the sign of the isotope's magnetic moment. The isotropic part a is the contact term. The axial part b is half of the dipolar principal value of largest size, so an axial tensor has a + 2b along its axis and a − b across it. At g = 2, 28.0 MHz splits a line by 1 mT. Vzz is the electric field gradient's principal value of largest size, and η is |Vxx − Vyy|/|Vzz|. In the methods other than HSE06, b and Vzz are from the principal values whose axes lie nearest to HSE06's. An atom's spin is the net spin, in electrons, of all the space that is nearer to it than to any other atom, so a vacancy's is shared among its neighbours. The parts by angular momentum are those within its PAW sphere, which misses much of a diffuse orbital and can take in some of a neighbour's. Places are in Å from the defect's middle. They and the axes are in the Cartesian frame of the primitive cell below. A small v is a vacancy.", "notes": ["The quadrupole coupling of Al may be somewhat too small, through its PAW file."], "structure_in_HSE06": {"in_words": "One Y lies 0.56 Å from a 6-fold site of Al, with 10 O at 2.02 to 3.06 Å. One La lies 0.55 Å from a 6-fold site of Al, with 10 O at 2.15 to 3.01 Å. Those two atoms are 3.47 Å apart.", "atoms_as_element_x_y_z_spin": ["Y 1.16 -0.69 1.09 -0.01", "La -1.16 0.69 -1.09 0.03", "O 2.23 -2.38 1.39 0.00", "O -0.89 -0.73 1.29 0.00", "O 2.06 1.14 1.45 0.00", "O -2.42 -1.02 -0.79 0.01", "O -2.19 2.54 -0.78 0.00", "O 1.01 0.59 -0.76 0.41", "O 0.33 -1.91 -0.83 0.00", "O -0.42 -0.59 -3.04 0.00", "O -0.51 2.06 -3.02 0.00", "O -2.77 0.66 -3.00 0.01", "O 2.70 -0.70 -0.90 0.47"]}, "spin_on_all_atoms_by_element": {"HSE06": {"Al": -0.01, "La": 0.03, "O": 0.98, "Y": -0.01}, "DD-PBE0": {"Al": -0.01, "La": 0.03, "O": 0.99, "Y": -0.01}, "r²SCAN": {"Al": -0.01, "La": 0.04, "O": 0.98, "Y": -0.01}, "PBEsol": {"Al": 0.0, "La": 0.04, "O": 0.96, "Y": 0.0}}, "isotopes": {"¹³⁹La": {"I": "7/2", "γ/2π_MHz/T": 6.061, "Q_barn": 0.2, "natural_abundance_percent": 99.91, "tests_on_radicals": {"with pure d spin": "none", "with s-like spin": {"all_electron_a_in_HSE06_MHz": 2920, "VASP's_error_percent": {"HSE06": -8, "r²SCAN": -11, "PBEsol": -17}}, "VASP's_error_in_b_in_HSE06_percent": -2}}, "⁸⁹Y": {"I": "1/2", "γ/2π_MHz/T": -2.095, "natural_abundance_percent": 100.0, "tests_on_radicals": {"with pure d spin": "none", "with s-like spin": {"all_electron_a_in_HSE06_MHz": -782, "VASP's_error_percent": {"HSE06": 3, "r²SCAN": 4, "PBEsol": 3}}, "VASP's_error_in_b_in_HSE06_percent": 8}}, "¹⁷O": {"I": "5/2", "γ/2π_MHz/T": -5.774, "Q_barn": -0.0256, "natural_abundance_percent": 0.038, "tests_on_radicals": {"with s-like spin": {"all_electron_a_in_HSE06_MHz": -275, "VASP's_error_percent": {"HSE06": 3, "r²SCAN": 15, "PBEsol": 6}}, "with pure p spin": {"all_electron_a_in_HSE06_MHz": -58.8, "VASP's_error_percent": {"HSE06": 5, "r²SCAN": 69, "PBEsol": 19}}, "VASP's_error_in_b_in_HSE06_percent": 2}}, "²⁷Al": {"I": "5/2", "γ/2π_MHz/T": 11.103, "Q_barn": 0.1466, "natural_abundance_percent": 100.0, "tests_on_radicals": {"with s-like spin": {"all_electron_a_in_HSE06_MHz": 640, "VASP's_error_percent": {"HSE06": -1, "r²SCAN": -5, "PBEsol": 0}}, "with pure p spin": {"all_electron_a_in_HSE06_MHz": -118, "VASP's_error_percent": {"HSE06": 4, "r²SCAN": 11, "PBEsol": -4}}, "VASP's_error_in_b_in_HSE06_percent": 0}}}, "about_the_shells": "No symmetry was imposed on the runs. The approximate point group has those of the crystal's operations that keep the nearby atoms within 0.07 Å (0.2 Å in a flexible network, if its bonds match), and the main spins and their couplings within 15%, in HSE06 or on a mesh if one was run. Spins and tensors are averaged over it, since the supercell and its k-point often have less symmetry than the defect. Where they split like nuclei by more than that, the group found is too low. A shell is the nuclei of one element that lie about as far from the defect's middle and whose principal values match within about 5% of the largest, by symmetry or by chance. Its values are their mean, and its place, neighbours and axis are those of one of them. Only the defect's own atoms, those with the most spin and the most strongly coupled are given, and none that lies nearly as close to the defect's image in the next cell. The values are for one frozen structure, whose spin can be gathered on fewer atoms than ESR finds. A real centre that hops or tunnels between like distortions shows their average, and one on another of the host's sites may differ.", "approximate_point_group": "C1", "shells": [{"nucleus": "¹³⁹La", "count": 1, "role": "the defect's own", "place_Å": "-1.16 0.69 -1.09", "from_the_nearest_atom_with_the_most_spin_Å": 4.1, "neighbours": "10 O at 2.15 to 3.01 Å", "spin_on_each_atom": {"HSE06": 0.031, "DD-PBE0": 0.029, "r²SCAN": 0.037, "PBEsol": 0.042}, "spin_in_its_sphere_in_HSE06": {"s": 0.003, "p": 0.022, "d": 0.008, "f": 0.002}, "isotropic_a_MHz": {"HSE06": 51.5, "DD-PBE0": 65.2, "r²SCAN": 51.8, "PBEsol": -6.73}, "axial_b_MHz": {"HSE06": 55.0, "DD-PBE0": 50.3, "r²SCAN": 66.5, "PBEsol": 72.2}, "principal_values_in_HSE06_MHz": [161, -3.78, -3.18], "axis_of_b_in_HSE06": "0.98 0.16 0.10"}, {"nucleus": "⁸⁹Y", "count": 1, "role": "the defect's own", "place_Å": "1.16 -0.69 1.09", "from_the_nearest_atom_with_the_most_spin_Å": 2.51, "neighbours": "10 O at 2.02 to 3.06 Å", "spin_on_each_atom": {"HSE06": -0.007, "DD-PBE0": -0.008, "r²SCAN": -0.006, "PBEsol": -0.004}, "spin_in_its_sphere_in_HSE06": {"s": -0.002, "p": -0.003, "d": -0.01, "f": 0.001}, "isotropic_a_MHz": {"HSE06": 7.62, "DD-PBE0": 8.53, "r²SCAN": 5.75, "PBEsol": 4.67}, "axial_b_MHz": {"HSE06": -0.31, "DD-PBE0": -0.27, "r²SCAN": -0.45, "PBEsol": -0.59}, "principal_values_in_HSE06_MHz": [8.04, 7.82, 7.0], "axis_of_b_in_HSE06": "0.99 -0.15 -0.06"}, {"nucleus": "¹⁷O", "count": 1, "role": "the one with the most spin in HSE06", "place_Å": "2.70 -0.70 -0.90", "neighbours": "3 Al at 1.87 to 1.97 Å, 1 O at 2.12 Å and 1 Y at 2.51 Å", "spin_on_each_atom": {"HSE06": 0.474, "DD-PBE0": 0.494, "r²SCAN": 0.419, "PBEsol": 0.373}, "spin_in_its_sphere_in_HSE06": {"s": 0.011, "p": 0.406}, "isotropic_a_MHz": {"HSE06": -61.9, "DD-PBE0": -68.8, "r²SCAN": -76.4, "PBEsol": -37.1}, "core's_part_of_a_in_HSE06_MHz": 65.8, "axial_b_MHz": {"HSE06": -78.0, "DD-PBE0": -81.5, "r²SCAN": -68.9, "PBEsol": -59.3}, "principal_values_in_HSE06_MHz": [-218, 16.2, 16.1], "axis_of_b_in_HSE06": "0.73 -0.56 -0.38", "quadrupole_coupling_eQVzz/h_MHz": {"HSE06": -7.35, "DD-PBE0": -7.85, "r²SCAN": -6.0, "PBEsol": -4.83}, "η_in_HSE06": 0.4}, {"nucleus": "¹⁷O", "count": 1, "place_Å": "1.01 0.59 -0.76", "from_the_nearest_atom_with_the_most_spin_Å": 2.12, "neighbours": "2 Al at 1.88 to 1.95 Å, 1 O at 2.12 Å, 1 La at 2.20 Å and 1 Y at 2.26 Å", "spin_on_each_atom": {"HSE06": 0.414, "DD-PBE0": 0.421, "r²SCAN": 0.382, "PBEsol": 0.344}, "spin_in_its_sphere_in_HSE06": {"s": 0.012, "p": 0.363}, "isotropic_a_MHz": {"HSE06": -75.0, "DD-PBE0": -82.4, "r²SCAN": -83.8, "PBEsol": -46.6}, "core's_part_of_a_in_HSE06_MHz": 59.1, "axial_b_MHz": {"HSE06": -70.1, "DD-PBE0": -71.6, "r²SCAN": -65.0, "PBEsol": -56.5}, "principal_values_in_HSE06_MHz": [-215, -5.31, -4.53], "axis_of_b_in_HSE06": "0.93 -0.38 0.05", "quadrupole_coupling_eQVzz/h_MHz": {"HSE06": -6.7, "DD-PBE0": -6.94, "r²SCAN": -5.84, "PBEsol": -4.78}, "η_in_HSE06": 0.57}, {"nucleus": "²⁷Al", "count": 1, "place_Å": "1.21 -0.72 -2.19", "from_the_nearest_atom_with_the_most_spin_Å": 1.97, "neighbours": "6 O at 1.79 to 2.01 Å", "spin_on_each_atom": {"HSE06": -0.008, "DD-PBE0": -0.008, "r²SCAN": -0.007, "PBEsol": -0.005}, "spin_in_its_sphere_in_HSE06": {"s": -0.002, "p": -0.003, "d": -0.002}, "isotropic_a_MHz": {"HSE06": -14.5, "DD-PBE0": -15.7, "r²SCAN": -12.5, "PBEsol": -11.6}, "axial_b_MHz": {"HSE06": 0.55, "DD-PBE0": 0.5, "r²SCAN": 0.55, "PBEsol": 0.59}, "principal_values_in_HSE06_MHz": [-15.5, -14.6, -13.4], "quadrupole_coupling_eQVzz/h_MHz": {"HSE06": 4.3, "DD-PBE0": 4.33, "r²SCAN": 4.16, "PBEsol": 4.27}, "η_in_HSE06": 0.63}, {"nucleus": "²⁷Al", "count": 1, "place_Å": "3.56 0.77 -1.68", "from_the_nearest_atom_with_the_most_spin_Å": 1.87, "neighbours": "6 O at 1.84 to 1.97 Å", "spin_on_each_atom": {"HSE06": -0.005, "DD-PBE0": -0.005, "r²SCAN": -0.004, "PBEsol": -0.003}, "spin_in_its_sphere_in_HSE06": {"s": -0.001, "p": -0.003, "d": -0.001}, "isotropic_a_MHz": {"HSE06": -10.6, "DD-PBE0": -11.3, "r²SCAN": -9.7, "PBEsol": -8.13}, "axial_b_MHz": {"HSE06": 0.7, "DD-PBE0": 0.7, "r²SCAN": 0.6, "PBEsol": 0.57}, "principal_values_in_HSE06_MHz": [-11.7, -10.9, -9.18], "axis_of_b_in_HSE06": "0.72 0.57 -0.40", "quadrupole_coupling_eQVzz/h_MHz": {"HSE06": 2.21, "DD-PBE0": 2.2, "r²SCAN": 2.22, "PBEsol": 2.33}, "η_in_HSE06": 0.36}, {"nucleus": "¹⁷O", "count": 1, "place_Å": "5.17 -1.93 -0.81", "from_the_nearest_atom_with_the_most_spin_Å": 2.76, "neighbours": "4 Al at 1.82 to 1.98 Å", "spin_on_each_atom": {"HSE06": 0.019, "DD-PBE0": 0.018, "r²SCAN": 0.023, "PBEsol": 0.025}, "spin_in_its_sphere_in_HSE06": {"s": 0.001, "p": 0.017}, "isotropic_a_MHz": {"HSE06": -3.25, "DD-PBE0": -3.56, "r²SCAN": -4.19, "PBEsol": -2.07}, "core's_part_of_a_in_HSE06_MHz": 2.88, "axial_b_MHz": {"HSE06": -3.69, "DD-PBE0": -3.46, "r²SCAN": -4.19, "PBEsol": -4.22}, "principal_values_in_HSE06_MHz": [-10.6, 0.46, 0.42], "axis_of_b_in_HSE06": "0.92 -0.33 0.20", "quadrupole_coupling_eQVzz/h_MHz": {"HSE06": 2.32, "DD-PBE0": 2.34, "r²SCAN": 2.17, "PBEsol": 2.11}, "η_in_HSE06": 0.42}, {"nucleus": "¹⁷O", "count": 1, "place_Å": "4.25 -0.54 -2.98", "from_the_nearest_atom_with_the_most_spin_Å": 2.61, "neighbours": "4 Al at 1.86 to 1.98 Å", "spin_on_each_atom": {"HSE06": 0.018, "DD-PBE0": 0.016, "r²SCAN": 0.025, "PBEsol": 0.029}, "spin_in_its_sphere_in_HSE06": {"p": 0.017}, "isotropic_a_MHz": {"HSE06": -2.49, "DD-PBE0": -2.58, "r²SCAN": -3.73, "PBEsol": -1.83}, "core's_part_of_a_in_HSE06_MHz": 2.8, "axial_b_MHz": {"HSE06": -3.62, "DD-PBE0": -3.23, "r²SCAN": -4.62, "PBEsol": -4.97}, "principal_values_in_HSE06_MHz": [-9.74, 1.15, 1.11], "axis_of_b_in_HSE06": "-0.63 -0.14 0.77", "quadrupole_coupling_eQVzz/h_MHz": {"HSE06": 2.29, "DD-PBE0": 2.33, "r²SCAN": 2.11, "PBEsol": 2.03}, "η_in_HSE06": 0.58}], "agreement_between_methods": {"about": "Each is against HSE06. The overlap is 1 − Σ|s − s′|/Σ(|s| + |s′|) over all atoms, and is 1 where their spins are the same. The counts and the mean are over the shells above that have a principal value of 5 MHz or more in HSE06, and the mean is of the changes' sizes, in the principal value whose axis lies nearest to that of HSE06's largest.", "DD-PBE0": {"overlap_of_the_atoms'_spins": 0.97, "shells_with_the_same_sign_of_a": "8 of 8", "same_strongest_shell": true, "mean_change_in_the_largest_principal_value_percent": 6}, "r²SCAN": {"overlap_of_the_atoms'_spins": 0.91, "shells_with_the_same_sign_of_a": "8 of 8", "same_strongest_shell": true, "mean_change_in_the_largest_principal_value_percent": 14}, "PBEsol": {"overlap_of_the_atoms'_spins": 0.83, "shells_with_the_same_sign_of_a": "7 of 8", "same_strongest_shell": false, "mean_change_in_the_largest_principal_value_percent": 21}}, "host_crystal": {"space_group": "R-3c", "primitive_cell_Å": ["-4.7596 0.0000 0.0000", "2.3798 -4.1219 0.0000", "-2.3798 1.3740 4.3321"], "supercell_matrix": [[-2, -3, -1], [0, 2, -1], [3, 0, -1]], "nearest_image_Å": 12.7}, "run_times": ["a rough start in PBEsol or PBEsol+U, an HSE06 relaxation, and the couplings in HSE06 and then in the three other methods, in VASP (190 atoms): 11,867 s on 16 vCPUs (AMD EPYC)."]}